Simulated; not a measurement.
{"formula": "Pd5Te7", "space_group": "C2/m", "property": "optical response and colour of a metal", "method": {"name": "r²SCAN", "program": "dft", "known_error": "In our tests on 21 metals, its reflectance near 633 nm missed the measured one by 4 percentage points in the median, but by 19 to 28 in copper, TiN and AuAl₂, and in an earlier test by 38 in VN."}, "notes": ["The spectrum is that of independent particles, without local fields or spin–orbit coupling. The free electrons' damping isn't calculated, but taken as 0.1 eV. The transitions between bands are smeared by 0.1 eV, and their lifetimes, which would smooth peaks and dips, are left out.", "A reflectance is a flat surface's at normal incidence, and the colour is that of its mirror reflection in daylight. They and ε are means over polarisations. The film is free-standing and has that mean ε, and the sunlight is AM1.5G. The sphere is far smaller than the wavelength, and a value for a range is a mean over photon energy.", "The lowest plasmon is taken as the first energy at which ε₁ rises through zero with an ε₂ under 2, or under 5 if that zero is sharp. The strongest peak of energy loss can lie far higher. Over 8 eV ε₁ often grazes zero, so the plasmon can be many eV wide, and another zero could have counted. Its energy hasn't been tested against measurement."], "values": {"unscreened_plasma_energy_of_free_electrons_eV": 3.34, "least_unscreened_plasma_energy_over_polarisations_eV": 2.84, "polarisation_of_plasmon_and_onset": "in the direction in which the crystal conducts best", "lowest_plasmon_eV": 17.03, "interband_onset_eV": null, "reflectance_percent": {"450 nm": 63, "550 nm": 67, "633 nm": 70, "650 nm": 70}, "permittivity_at_633_nm": {"ε1": -14, "ε2": 19}, "interband_ε2": {"0.5 eV": 93, "0.75 eV": 70, "1 eV": 54, "1.25 eV": 43, "1.5 eV": 35, "2 eV": 18, "3 eV": 6.7, "5 eV": 5.5}, "plasmonic_quality_−ε1/ε2_at_633_nm": 0.75, "colour_CIELAB": {"L*": 86, "a*": 0, "b*": 4, "C*": 4}, "sunlight_absorbed_by_an_opaque_piece_percent": 31, "daylight_through_a_10_nm_film_percent": 26, "width_of_hyperbolic_range_eV": 0.0, "absorption_of_a_small_sphere_in_water_um2_per_um3": {"400 to 700 nm": 22, "700 to 1350 nm": 3.5}, "mean_interband_ε2_from_800_to_2500_nm": 57}, "structure": {"cell": {"a": 13.587, "b": 4.015, "c": 11.571, "beta": 112.05}, "sites": [["Pd", "2a", 0, 0, 0], ["Pd", "4i", 0.1094, 0, 0.4251], ["Pd", "4i", 0.3156, 0, 0.1548], ["Te", "2d", 0, 0.5, 0.5], ["Te", "4i", 0.0477, 0, 0.7971], ["Te", "4i", 0.2871, 0, 0.6367], ["Te", "4i", 0.3314, 0, 0.9133]], "relaxed_in": "r²SCAN", "starting_structure": "a calculated one from the Alexandria database"}, "ground_state": {"method": "r²SCAN", "program": "dft", "energy_above_hull_meV_per_atom": 103, "magnetic_order": "none"}, "notes_on_the_results": {"notes": ["The free electrons' plasma energy is 3.34 eV (3.6 along b, 3.5 along c and 2.8 perpendicular to the bc plane). The plasmon is given for light polarised in the direction in which the crystal conducts best. That polarisation's ε₁ first rises through zero at 3.83 eV, but with an ε₂ of 5.0 that is too damped to count as a plasmon. The lowest zero that is sharp, or has little loss, is the plasmon at 17.03 eV.", "For light polarised in the direction in which the crystal conducts best, the ε₂ of the transitions between bands is already over 1 at 0.3 eV, the lowest energy that is looked at, so no onset is given. A clear window, in which it stays under 1 just above the plasmon, is looked for only where the plasmon lies under 5 eV.", "At 633 nm, depending on the polarisation, the reflectance runs from 66 to 73%, a contrast of 7 points.", "The absorption of a small sphere of it in water has no strong, clear peak between 0.5 and 5 eV, but rises to 76 μm² per μm³ by 5 eV. The sphere's plasmon needs ε₁ near −3.5 and a small ε₂.", "From 3.77 eV to 5.76 eV, ε₁ is negative for one polarisation and positive for another, and that is the widest of several such stretches. But to count as hyperbolic it has to be larger in size than ε₂ in both, and no such range is 0.05 eV wide. Within that stretch it comes nearest at 4.52 eV, where ε is −2.1 + 5.7i nearly perpendicular to the ab plane and 1.3 + 5.4i along b."]}, "run_times": {"this_property": ["r²SCAN single point with independent-particle optics (12 atoms, 225 k-points, 210 bands, k·p interpolation between the k-points): 87 s on 16 vCPUs (AMD EPYC)."]}}